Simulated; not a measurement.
{"formula": "SrSeO3", "space_group": "P2_1/c", "property": "refractive index and optical absorption", "method": {"name": "r²SCAN by independent particles, moved to HSE06's gap, without excitons, local fields, phonons or spin–orbit coupling", "program": "dft", "known_error": "In our tests on 54 crystals with direct gaps over 1.2 eV, it missed the refractive index measured below the gap by 3% on average, while Abbe numbers were about a quarter too high, and absorption near the edge was often only half the measured."}, "notes": ["Local fields, which are strong in a molecule or a molecular ion, would lower the index most along its bonds, and can halve the birefringence.", "Coordinates of k are in the reciprocal axes of the conventional cell.", "The remaining notes are on the crystal's structure and ground state.", "The gap in r²SCAN is typically 20 to 30% too narrow, by our tests."], "values": {"refractive_index_at_long_wavelengths": 1.79, "electronic_permittivity": 3.2, "refractive_index_at_589_nm": 1.82, "refractive_index_at_589_nm_by_polarisation": {"at 9° from a": 1.73, "along b": 1.83, "nearly perpendicular to the ab plane": 1.88}, "birefringence_at_long_wavelengths": 0.135, "birefringence_at_589_nm": 0.144, "abbe_number": 43, "onset_of_direct_absorption_at_1_per_μm_eV": 5.95, "onset_above_band_gap_eV": 0.05, "onset_of_direct_absorption_at_10_per_μm_eV": 6.11, "direct_absorption_at_589_nm_per_μm": 0, "efficiency_of_an_ideal_solar_cell_0.5_μm_thick_by_direct_absorption_percent": 0.0}, "structure": {"cell": {"a": 6.674, "b": 7.106, "c": 8.47, "beta": 127.18}, "sites": [["Sr", "4e", 0.1515, 0.136, 0.3747], ["Se", "4e", 0.3524, 0.665, 0.5994], ["O", "4e", 0.0964, 0.6873, 0.984], ["O", "4e", 0.2206, 0.0195, 0.9421], ["O", "4e", 0.3869, 0.5929, 0.8055]], "relaxed_in": "r²SCAN", "starting_structure": "a calculated one from the Alexandria database"}, "ground_state": {"method": "r²SCAN", "program": "dft", "energy_above_hull_meV_per_atom": 5, "magnetic_order": "none"}, "notes_on_the_results": {"notes": ["Every transition is moved up by 0.99 eV, which makes the least direct gap 5.93 eV, as in HSE06. The band gap in HSE06 is 5.90 eV, and without phonons nothing is absorbed between the two.", "The transition across r²SCAN's least direct gap, at the zone-boundary point k = (0.5, 0, 0), is weak: its Kane energy 2|p|²/m is 0.15 eV, as a mean over polarisations. The first transition at that point whose mean Kane energy is 1 eV or more lies 0.03 eV higher.", "Some polarisation reaches 1 per μm at 5.94 eV, and at 6.04 eV all of them do, a spread of 0.10 eV. The first polarisation lies at 27° from a and the last at 9° from c, 89° apart.", "Up to 13 eV, the mean ε₂, smoothed by 0.1 eV, has peaks of 4.3 at 7.6 eV, 2.9 at 8.6 eV and 4.4 at 11.6 eV.", "The onsets share the error of HSE06's gap. In our tests on crystals other than halides to which it gave 4 to 6 eV, HSE06 missed 14 measured band gaps by 0.4 eV on average, nearly always too narrow, and 28 edges of absorption by as much, either way.", "The remaining notes are on the crystal's structure and ground state.", "The crystal lies 5 meV per atom above another structure of this formula, a measured one (COD 2213989) in space group P2_1/m."]}, "run_times": {"this_property": ["HSE06 single point with band energies (20 atoms, 3×3×3 k-mesh, bands at 7 k-points): 22 s on 16 vCPUs (AMD EPYC).", "r²SCAN single point with independent-particle optics (20 atoms, 60 k-points, 174 bands, k·p interpolation between the k-points): 1.8 min on 4 vCPUs (Intel Xeon).", "r²SCAN single point with independent-particle optics (20 atoms, 60 k-points, 1 k-point for the optics, 61 empty bands): 35 s on 4 vCPUs (Intel Xeon).", "Together these used 15 vCPU-minutes."]}}